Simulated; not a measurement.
{"formula": "Ba6Sn2NS", "space_group": "Fm-3m", "property": "a calculation that gave no result", "of": {"calculation": "the spins' linear response", "settings": {"transition": "Curie", "functional": "r2SCAN"}}, "method": {"name": "the spins' linear response, for the crystal as relaxed in r²SCAN+rVV10", "program": "dft"}, "caution": "The crystal's structure or ground state is in some doubt; see the notes after the results.", "structure": {"cell": {"a": 11.463}, "sites": [["Ba", "24e", 0.2359, 0, 0], ["Sn", "8c", 0.25, 0.25, 0.25], ["N", "4a", 0, 0, 0], ["S", "4b", 0.5, 0.5, 0.5]], "relaxed_in": "r²SCAN+rVV10", "starting_structure": "a calculated one from the Alexandria database"}, "ground_state": {"method": "r²SCAN+rVV10", "program": "dft", "energy_above_hull_meV_per_atom": 84, "magnetic_order": "ferromagnetic", "kind_of_order_is_decided_in_this_method": false}, "notes_on_the_results": {"notes": ["The calculation in r²SCAN gave no ordering temperature. In this calculation the moments die, so there is nothing to couple.", "The remaining notes are on the crystal's structure and ground state.", "The magnetic order is undecided, since the lowest states are too close to rank with confidence. DFT often gives a metal weak moments that the real one lacks, so this one's may not be real."]}, "run_times": {"this_calculation": ["r²SCAN single point (10 atoms, 4×4×4 k-mesh, spin-polarised, light settings): 22 s on 4 vCPUs (Intel Xeon)."]}}